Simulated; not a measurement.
{"formula": "RbS3", "space_group": "P-1", "property": "phonon spectrum", "method": {"name": "harmonic phonons by finite displacements in r²SCAN+rVV10", "program": "The DFT code for the forces and phonopy 4.13 for the interpolation, with our own scripts for the force constants and sums", "known_error": "In our tests of r²SCAN on insulators without moments, the highest optical frequency at Γ, without any longitudinal shift, was typically 1.3% from the measured one (91 crystals) and the entropy at 298 K 1.2% (62), with nine in ten within about 6 and 4%, but one soft polar mode was 30% too low."}, "notes": ["The force constants are from frozen waves at 8 distinct wavevectors, on a superlattice that is at least 12 Å across.", "The LO–TO splitting is from Born charges and ε∞ found by perturbation theory with r²SCAN.", "The optical frequencies at Γ are without the shift of the longitudinal modes.", "The sums over the modes are given whether or not the crystal survives to each temperature, and leave out anharmonicity and thermal expansion.", "An instability between the calculated wavevectors could be missed, as could a weak one to a uniform strain.", "The Debye temperature is that of a Debye spectrum with the same mean frequency, and can lie far from the usual one, which rests on the sound waves.", "The dispersion's lines are in the reciprocal axes of the conventional cell, and run from Γ up to the wave that doubles the primitive cell. A point with * is interpolated, which is least sure for the lowest branches, and can make a real mode imaginary. At ζ = 0 the longitudinal modes have their shift for that direction.", "Wavevectors q are in the reciprocal axes of the conventional cell."], "caution": "Some of these results are doubtful; see the notes after them.", "structure": {"cell": {"a": 6.251, "b": 6.739, "c": 6.774, "alpha": 89.16, "beta": 117.64, "gamma": 106.23}, "sites": [["Rb", "2i", -0.0545, 0.2902, 0.23], ["S", "2i", -0.0597, 0.1826, 0.7296], ["S", "2i", 0.318, 0.2409, 0.8621], ["S", "2i", 0.4737, 0.4691, 0.7387]], "relaxed_in": "r²SCAN+rVV10", "starting_structure": "a calculated one from the Alexandria database"}, "values": {"has_imaginary_modes": null, "highest_frequency_cm-1": 584, "optical_frequencies_at_gamma_cm-1": [36, 56, 63, 67, 69, 79, 93, 93, 102, 115, 127, 135, 136, 204, 234, 263, 267, 494, 523, 567, 575], "highest_longitudinal_frequency_at_gamma_cm-1": 581, "frequencies_at_zone_boundary_cm-1": {"q = (0, 1/2, 0)": [12, 21, 37, 58, 58, 64, 68, 76, 85, 91, 94, 105, 105, 127, 132, 141, 204, 233, 264, 268, 503, 525, 569, 576], "q = (1/2, 0, 1/2)": [22, 30, 42, 51, 54, 61, 68, 73, 86, 94, 96, 104, 110, 126, 136, 144, 205, 232, 261, 263, 492, 524, 578, 579], "q = (1/2, 1/2, 1/2)": [24, 44, 48, 56, 62, 65, 77, 82, 88, 89, 103, 106, 113, 119, 126, 140, 205, 230, 262, 264, 497, 521, 573, 581], "q = (1/2, 0, 0)": [24, 32, 40, 41, 45, 47, 70, 77, 81, 93, 95, 107, 110, 126, 135, 139, 206, 232, 264, 266, 505, 531, 569, 584], "q = (1/2, 1/2, 0)": [28, 30, 45, 49, 53, 70, 76, 86, 87, 89, 95, 104, 116, 116, 129, 135, 206, 234, 265, 266, 494, 527, 567, 582], "q = (0, 0, 1/2)": [28, 33, 40, 56, 59, 65, 75, 77, 78, 86, 91, 100, 119, 124, 136, 137, 202, 229, 263, 266, 507, 522, 565, 580], "q = (0, 1/2, 1/2)": [38, 41, 54, 54, 63, 69, 79, 83, 85, 86, 90, 100, 108, 120, 133, 138, 202, 231, 262, 267, 496, 523, 568, 577]}, "dispersion_cm-1": {"(ζ, 0, 0)": {"ζ = 0": [0, 0, 0, 36, 56, 64, 67, 69, 79, 93, 98, 105, 115, 128, 136, 138, 204, 234, 263, 267, 511, 523, 574, 575], "ζ = 1/8*": [9, 13, 24, 34, 54, 59, 65, 71, 80, 96, 100, 103, 114, 128, 136, 139, 204, 234, 264, 267, 508, 526, 572, 578], "ζ = 1/4*": [20, 24, 30, 44, 49, 55, 59, 75, 82, 96, 101, 105, 112, 127, 136, 139, 205, 233, 265, 266, 505, 529, 570, 580], "ζ = 3/8*": [25, 30, 33, 44, 47, 51, 64, 77, 82, 91, 101, 108, 109, 126, 135, 139, 206, 232, 265, 266, 504, 530, 569, 583], "ζ = 1/2": [24, 32, 40, 41, 45, 47, 70, 77, 81, 93, 95, 107, 110, 126, 135, 139, 206, 232, 264, 266, 505, 531, 569, 584]}, "(0, ζ, 0)": {"ζ = 0": [0, 0, 0, 36, 56, 64, 67, 69, 80, 93, 94, 104, 115, 134, 136, 141, 204, 234, 263, 267, 505, 523, 569, 575], "ζ = 1/8*": [5, 8, 22, 37, 58, 63, 66, 69, 81, 93, 94, 104, 114, 133, 136, 140, 204, 234, 263, 267, 505, 524, 569, 575], "ζ = 1/4*": [9, 15, 36, 44, 60, 61, 65, 71, 83, 91, 94, 105, 111, 130, 137, 139, 204, 234, 263, 268, 504, 524, 569, 576], "ζ = 3/8*": [12, 20, 37, 57, 58, 62, 66, 74, 86, 90, 94, 105, 108, 128, 134, 140, 204, 233, 264, 268, 504, 525, 569, 576], "ζ = 1/2": [12, 21, 37, 58, 58, 64, 68, 76, 85, 91, 94, 105, 105, 127, 132, 141, 204, 233, 264, 268, 503, 525, 569, 576]}, "(0, 0, ζ)": {"ζ = 0": [0, 0, 0, 36, 56, 66, 67, 69, 79, 93, 97, 106, 115, 128, 136, 138, 204, 234, 264, 267, 508, 523, 568, 575], "ζ = 1/8*": [7, 12, 22, 38, 56, 63, 68, 73, 79, 92, 97, 104, 116, 127, 136, 138, 204, 234, 264, 267, 507, 523, 567, 576], "ζ = 1/4*": [15, 24, 34, 48, 56, 60, 68, 77, 81, 89, 97, 99, 117, 127, 136, 138, 203, 232, 264, 266, 507, 522, 566, 578], "ζ = 3/8*": [24, 34, 36, 57, 58, 64, 67, 76, 84, 86, 93, 99, 118, 125, 136, 138, 202, 230, 263, 266, 507, 522, 565, 579], "ζ = 1/2": [28, 33, 40, 56, 59, 65, 75, 77, 78, 86, 91, 100, 119, 124, 136, 137, 202, 229, 263, 266, 507, 522, 565, 580]}}, "density_of_states": {"bin_width_cm-1": 40, "percent_of_modes": [9, 24, 21, 12, 0, 8, 8, 0, 0, 0, 0, 0, 4, 4, 8]}, "mean_frequency_cm-1": 185, "mean_frequency_by_element_cm-1": {"Rb": 70, "S": 223}, "debye_temperature_of_the_mean_frequency_K": 355, "widest_gap_cm-1": 224, "branch_groups": [{"branches": 16, "range_cm-1": [0, 148], "kinetic_energy_percent": {"S": 63, "Rb": 37}}, {"branches": 1, "range_cm-1": [202, 206], "kinetic_energy_percent": {"S": 99}}, {"branches": 1, "range_cm-1": [229, 234], "kinetic_energy_percent": {"S": 99}}, {"branches": 2, "range_cm-1": [261, 268], "kinetic_energy_percent": {"S": 100}}, {"branches": 2, "range_cm-1": [492, 531], "kinetic_energy_percent": {"S": 100}}, {"branches": 2, "range_cm-1": [565, 584], "kinetic_energy_percent": {"S": 100}}], "zero_point_energy_meV_per_atom": 34.4, "vibrational_free_energy_meV_per_atom": {"50 K": 33, "100 K": 26, "200 K": 1, "298 K": -35, "600 K": -186, "1000 K": -445}, "vibrational_entropy_J_per_K_mol_atoms": {"50 K": 8.1, "100 K": 17.6, "200 K": 30.6, "298 K": 39.2, "600 K": 55.6, "1000 K": 68.1}, "isochoric_heat_capacity_J_per_K_mol_atoms": {"50 K": 10.9, "100 K": 16.4, "200 K": 20.7, "298 K": 22.5, "600 K": 24.2, "1000 K": 24.7}, "isochoric_specific_heat_at_298_K_J_per_g_K": 0.496, "mean_on_site_force_constant_N_per_m": {"Rb": 29, "S": 159}, "rms_displacement_along_one_axis_at_298_K_Å": null, "rms_displacement_along_one_axis_at_0_K_Å": null, "rms_displacement_by_axis_at_298_K_Å": null}, "ground_state": {"method": "r²SCAN+rVV10", "program": "dft", "energy_above_hull_meV_per_atom": 38, "magnetic_order": "none"}, "notes_on_the_results": {"notes": ["The zone's boundary is listed only where a wave doubles the cell. The softest mode there has 58% of its kinetic energy on S and 42% on Rb, and moves the atoms mostly along a. S moves furthest.", "A mode at Γ or on the zone's boundary is too soft, beside the calculation's noise, to be sure of its frequency or that it's real, so the displacements are unsettled and may be far off, and the sums at 50 to 200 K are less sure than the rest.", "The remaining notes are on the crystal's structure and ground state.", "The crystal's relaxation moved far from the starting structure.", "Another structure of this formula, one built by analogy with a form of CsS₃, in space group P-1 too but with its atoms arranged differently, lies 35 meV per atom below the crystal.", "At its size, the gap in r²SCAN+rVV10 is typically 20 to 40% too narrow, by our tests, and can be under half the real one."]}, "run_times": {"this_property": ["r²SCAN+rVV10 single point, 109 runs: from 4 s (8 atoms, 144 k-points) to 34 s (16 atoms, 72 k-points) on 16 vCPUs, summing to 30 min.", "r²SCAN DFPT permittivity and Born charges with their ground state (8 atoms, 120 k-points, further k-points of its own for the field's response): 46 s on 16 vCPUs (Intel Xeon).", "phonopy, phonon spectrum and thermal properties from given force constants (8 atoms): 2 s on 4 vCPUs (AMD EPYC).", "phonopy, phonon density of states from given force constants (8 atoms): 1 s on 4 vCPUs (AMD EPYC).", "phonopy, phonon dispersion from given force constants (8 atoms): 1 s on 4 vCPUs (AMD EPYC).", "Together these used 8.2 vCPU-hours."]}}